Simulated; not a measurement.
{"formula": "SrVSeO6", "space_group": "P-31c", "property": "band gap", "method": {"name": "HSE06, without phonons or spin–orbit coupling", "program": "dft", "known_error": "In our tests on seven magnetic oxides of Ti or V, HSE06's gap was 0.9 to 2.2 eV wider than the measured one."}, "notes": ["Whether the gap is direct is judged in the zone of the magnetic cell, which is twice as large as the crystal's primitive cell and folds its bands.", "Excitations within a partly filled d shell can absorb light far below this gap.", "The remaining notes are on the crystal's structure and ground state.", "r²SCAN can choose the wrong magnetic order, or give one to a crystal that really has none."], "structure": {"cell": {"a": 4.994, "c": 10.672}, "sites": [["Sr", "2b", 0, 0, 0], ["V", "2c", "1/3", "2/3", 0.25], ["Se", "2d", "2/3", "1/3", 0.25], ["O", "12i", 0.0154, 0.3994, 0.6518]], "relaxed_in": "r²SCAN", "starting_structure": "a calculated one from the Alexandria database"}, "values": {"band_gap_eV": 2.95, "gap_type": "indirect", "least_direct_gap_eV": 2.99, "sizes_of_the_largest_moments_within_atomic_spheres_μB": {"V": 0.77}}, "ground_state": {"method": "r²SCAN", "program": "dft", "energy_above_hull_meV_per_atom": 147, "band_gap_eV": 0.9, "magnetic_order": "antiferromagnetic"}, "run_times": {"this_property": ["HSE06 single point with band energies (36 atoms, 20 k-points, bands at 7 k-points, spin-polarised): 2.0 min on 16 vCPUs (AMD EPYC)."]}}